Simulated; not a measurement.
{"property": "core-level binding energies and their shifts (XPS)", "surface": "bare GaAs(110)", "species": "What this step leaves on the surface.", "step": "Dissociative adsorption, on bare GaAs(110): MeOH dissociates at a bond to H", "equation": "MeOH → OMe* + H*", "notation": "A star marks what is bound to the surface.", "molecules": ["MeOH, methanol"], "structure_from": "r²SCAN+rVV10 in our DFT code relaxed it, after a search with a learned potential. In that functional the step's energy is -0.56 eV, where a negative one is downhill. That doesn't show that the step occurs, and the product may have lower forms.", "series": ["Core levels after a step on several surfaces: MeOH dissociates at a bond to H, changing the surface", "Core levels after a step on bare GaAs(110): HY dissociates at a bond to H, changing the molecule HY"], "slab": "The slab was cut from the bulk crystal, with 5 atomic layers and a bare, relaxed back. The lowest 2 are held. Here its cell has 30 Ga, 30 As, C, O and 4 H in all, on 1.35 nm², which makes 0.74 of the added species per nm².", "definition": "A binding energy is the energy that takes one electron out of that atom's core shell, with the other electrons relaxed and the nuclei held, as in the main line of an X-ray photoelectron spectrum (XPS). It counts from the clean face's vacuum level, with the substrate's own lines held where they are on the clean face, as spectra are aligned in practice. A measured spectrum counts from the sample's Fermi level, and so lies several eV lower, so it's the distances between the lines here, the substrate's included, that compare with one. A shift is this line less the other, so that a positive one is a higher binding energy. Its initial-state part is the change in the depth of the shell's Kohn–Sham level without a hole, and its final-state part is the rest, which is negative where the hole is better screened. Satellites, multiplets and vibrations are left out.", "method": "Plane-wave PAW DFT in VASP 6.6.1, in r²SCAN, HSE06 and PBEsol, all on that one structure, with a cutoff of 450 eV, real-space projectors, Gaussian smearing of 0.05 eV, a shifted 2×2 mesh, and the Coulomb kernel cut off across the vacuum. The PAW files are Ga_d, As_GW, C, O and H. Each energy is the difference of two self-consistent total energies, with and without the hole (ΔSCF). The hole is spherical and has no spin, and the rest of the core is frozen. The runs have no spin. The electron leaves the slab. Our own classical correction turns the thin slab, with a hole in every cell, into a thick solid with one hole. It treats the hole as a charge in a layered dielectric (after Komsa and Pasquarello, Phys. Rev. Lett. 110, 095505, 2013), whose permittivity is the slab's own answer to a field in r²SCAN. With a hole the bands' fillings are held, with few or no empty bands, so VASP's warnings of too few bands and of their order are expected. The energy is minimised until a step gains under 3 meV, or for at most 16 steps (twice, if those still gain over 30), in PBEsol from the ground state's orbitals, and then in each other functional from the last one's. That aims at the state which grows out of the ground state, though where the hole pulls an empty level down, electrons can drift into it. HSE06 took one point of that mesh, plus r²SCAN's change from there to the whole mesh. Charges are Bader's, from critic2, and count the hole's own. They're only a rough guide to a shift, since a hole makes its atom's basin swell, and the border between two atoms of one element moves easily. So a species' gain of Bader electrons overstates what the hole draws from the slab, most of all where its atom is bonded to the surface. A bond here is a distance within about 0.4 Å of the sum of two covalent radii.", "scale": "The calculation gives only differences, so each functional is made to match one measured line of each element, which no shift depends on: O 1s at 539.9 eV in H2O gas (as given by Ozaki et al., 2016); C 1s at 290.84 eV in CH4 gas (as given by Wang and Chong, 2025); Ga 2p3/2 at 1116.4 eV from the Fermi level in gallium (as given by the X-Ray Data Booklet), with HSE06 made to match r²SCAN on GaMe3 gas instead; As 3d5/2 at 41.7 eV from the Fermi level in arsenic (as given by the X-Ray Data Booklet), with HSE06 made to match r²SCAN on AsH3 gas instead. ", "known_errors": "Our lab check was on bare and ended faces of Si, Ge, diamond and SiC, small organic molecules on Si and Ge, and bare III–V faces. r²SCAN missed 31 measured shifts between two lines of one element in one sample by 0.12 eV on average, or 25% of their mean size (HSE06 by 0.12 eV and PBEsol by 0.14 eV), and by 0.6 at most, and had the right sign in 24 of the 25 of 0.2 eV or more. It missed 6 distances between lines of unlike elements by 0.17 eV on average, or 0.06% (HSE06 by 0.16 eV and PBEsol by 0.24 eV), and by 0.3 at most. In a change of those from one species or surface to another it missed by 0.23 eV, or 25% of the changes' mean size. That met our own marks. It had no case like this one, with such a species on this sort of substrate, so these values' errors may be larger. The scale of Ga and As is set in a metallic crystal, and carries over to other materials less well. On such scales r²SCAN's binding energies of gases were off from measurements by -0.1 to +0.1 eV for Sn, -1.2 to -0.3 eV for Ti, -1.1 to -0.3 eV for Cr, +0.3 to +0.4 eV for Fe and +0.2 to +0.9 eV for Co (at most 0.3%), and no other element was tested. A distance between such a line and another element's has that error too, and shifts between like compounds should be surer. On the molecules by which we chose the PAW files, r²SCAN's shifts differed on average from those of all-electron PySCF, whose whole core relaxes, by 0.03 eV for O (2%; 8 molecules; 0.05 eV in the final-state part alone), 0.05 eV for C (1%; 10 molecules; 0.03 eV in the final-state part alone), 0.04 eV for Ga (2%; 4 molecules; 0.29 eV in the final-state part alone) and 0.07 eV for As (3%; 3 molecules; 0.03 eV in the final-state part alone). In tests on a few insulators and semiconductors, a line moved by 0.03 eV on average and 0.16 at most with the holes twice as far apart, at the same coverage (21 holes, in PBEsol); by 0.03 eV on average and 0.10 at most with a thicker slab (9 holes, in PBEsol); by 0.01 eV on average and 0.08 at most with a finer k-mesh (15 holes, in PBEsol); by 0.03 eV on average and 0.13 at most with a cutoff of 600 eV and exact projectors (9 holes, in r²SCAN). Between our thin slabs of one compound, the distance of the substrate's own lines from each other varies by up to about 0.4 eV (0.7 in SrTiO₃). No shift of a surface species from a free molecule was checked against measurements, and such a one also has the error of the face's vacuum level. The lines are for this coverage, and include the field of the species in the other cells. In three PBEsol tests outside metals, a quarter of the coverage moved a line by 0.14 to 0.37 eV, or 14 to 27% of the species' change to the vacuum level. A line also depends on its structure: bonds 0.02 Å shorter moved one molecule's Hf 4f by 0.22 eV.", "substrate": {"about": "Its own lines are of a hole on one atom near the clean slab's middle, which is only 4 Å under its outermost atoms, moved by their initial-state shifts to the mean of that element's atoms there.", "binding_energy_eV": {"Ga 2p3/2": {"r²SCAN": 1121.82, "HSE06": 1121.84, "PBEsol": 1121.66}, "As 3d5/2": {"r²SCAN": 45.7, "HSE06": 45.74, "PBEsol": 45.76}}, "electronic_permittivity_in_the_slab's_middle_in_r²SCAN": 11.7, "change_of_the_vacuum_level_from_the_clean_face's_in_r²SCAN_eV": -0.12}, "lines": [{"line": "O 1s", "atom": "O1", "which_is": "O in CH3O, bonded to C, and to Ga of the surface", "atoms_like_it_with_itself": 1, "bond_lengths_ang": {"C": [1.41], "surface Ga": [1.81]}, "height_over_the_clean_face's_outermost_heavy_atom_ang": 1.1, "binding_energy_eV": {"r²SCAN": 535.12, "HSE06": 535.05, "PBEsol": 535.28}, "shifts": [{"from": "free MeOH's O bonded to H and C", "eV": {"r²SCAN": -3.98, "HSE06": -4.05, "PBEsol": -3.9}, "initial-state_part_in_r²SCAN_eV": -0.6, "final-state_part_in_r²SCAN_eV": -3.38}], "in_r²SCAN": {"bader_charge_without_and_with_the_hole_e": [-1.19, -0.71], "species'_gain_of_bader_electrons_with_the_hole": 0.3, "correction_for_the_hole's_images_already_included_eV": 2.36}}, {"line": "C 1s", "atom": "C2", "which_is": "C in CH3O, bonded to 3 H and O", "atoms_like_it_with_itself": 1, "bond_lengths_ang": {"H": [1.09, 1.1, 1.1], "O": [1.41]}, "height_over_the_clean_face's_outermost_heavy_atom_ang": 2.4, "binding_energy_eV": {"r²SCAN": 290.42, "HSE06": 290.4, "PBEsol": 290.37}, "shifts": [{"from": "free MeOH's C bonded to 3 H and O", "eV": {"r²SCAN": -2.09, "HSE06": -2.12, "PBEsol": -2.11}, "initial-state_part_in_r²SCAN_eV": -0.13, "final-state_part_in_r²SCAN_eV": -1.96}], "in_r²SCAN": {"bader_charge_without_and_with_the_hole_e": [0.57, -0.55], "species'_gain_of_bader_electrons_with_the_hole": 0.19, "correction_for_the_hole's_images_already_included_eV": 2.63}}, {"line": "Ga 2p3/2", "atom": "Ga3", "which_is": "surface Ga bonded to 3 As, and to O of the species", "atoms_like_it_with_itself": 1, "bond_lengths_ang": {"As": [2.43, 2.44, 2.57], "species O": [1.81]}, "height_over_the_clean_face's_outermost_heavy_atom_ang": -0.3, "binding_energy_eV": {"r²SCAN": 1121.61, "HSE06": 1121.64, "PBEsol": 1121.46}, "shifts": [{"from": "the substrate's own line", "eV": {"r²SCAN": -0.21, "HSE06": -0.2, "PBEsol": -0.19}, "initial-state_part_in_r²SCAN_eV": -0.69, "final-state_part_in_r²SCAN_eV": 0.48}], "in_r²SCAN": {"bader_charge_without_and_with_the_hole_e": [1.06, 1.09], "correction_for_the_hole's_images_already_included_eV": 2.12}}, {"line": "As 3d5/2", "atom": "As4", "which_is": "surface As bonded to H and 3 Ga", "atoms_like_it_with_itself": 1, "bond_lengths_ang": {"H": [1.51], "Ga": [2.43, 2.47, 2.57]}, "height_over_the_clean_face's_outermost_heavy_atom_ang": -0.4, "binding_energy_eV": {"r²SCAN": 46.34, "HSE06": 46.38, "PBEsol": 46.32}, "shifts": [{"from": "the substrate's own line", "eV": {"r²SCAN": 0.65, "HSE06": 0.64, "PBEsol": 0.56}, "initial-state_part_in_r²SCAN_eV": 0.25, "final-state_part_in_r²SCAN_eV": 0.4}], "in_r²SCAN": {"bader_charge_without_and_with_the_hole_e": [-0.29, -0.36], "correction_for_the_hole's_images_already_included_eV": 2.08}}], "agreement_of_the_functionals": {"shifts_whose_sign_they_agree_on": 4, "shifts_whose_sign_they_disagree_on": 0, "their_mean_span": "0.07 eV, or 4% of the shifts' mean size"}, "clean_face's_top_atoms'_binding_energies_in_r²SCAN_eV": ["As bonded to 3 Ga, 0.0 Å deep: 45.49", "Ga bonded to 3 As, 0.7 Å deep: 1122.11"], "structure": {"about": "In Å, with z along the outward normal. The atoms with lines are numbered, and the rest of the species and the slab's nearest atoms follow.", "cell_ang": [[11.98, 0.0, 0.0], [0.0, 11.295, 0.0], [0.0, 0.0, 22.0]], "atoms": ["O1 0.00 0.00 0.00", "C2 0.40 0.27 1.32", "Ga3 0.17 1.23 -1.31", "As4 -2.03 2.55 -1.41", "H 0.46 -0.67 1.87", "H 1.39 0.75 1.38", "H -0.32 0.92 1.84", "H -2.23 3.52 -0.26", "Ga -4.24 1.58 -1.74", "As 1.93 2.88 -1.02", "As -0.07 -0.15 -3.30", "Ga -2.07 4.10 -3.33", "As 1.93 -2.79 -1.05"]}, "run_times": ["the ground state of a slab in VASP, in PBEsol and then r²SCAN, with its answer to a field (66 atoms): 821 s on 16 vCPUs (AMD EPYC).", "the ground state of a slab in VASP, in PBEsol and then r²SCAN and then HSE06 (66 atoms): 1,139 s on 16 vCPUs (AMD EPYC).", "a core hole of a slab in VASP, in PBEsol and then r²SCAN, 4 runs (66 atoms): 421 to 591 s each on 16 vCPUs (AMD EPYC, Intel Xeon).", "a core hole of a slab in VASP, in PBEsol and then r²SCAN and then HSE06, 4 runs (66 atoms): 537 to 1,125 s each on 16 vCPUs (AMD EPYC, Intel Xeon)."]}